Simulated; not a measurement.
{"formula": "Rb2RuBr6", "space_group": "Fm-3m", "property": "magnetocrystalline anisotropy and orbital moments", "method": {"name": "r²SCAN with spin–orbit coupling, by second variation with a local stand-in for r²SCAN's exchange–correlation kernel in the spins' response", "program": "dft", "known_error": "On insulators with first-row d³ or high-spin d⁵ ions in our tests, it missed the measured anisotropy by up to 0.35 meV per magnetic atom."}, "notes": ["These values belong to the calculated collinear order, which may well not be the real one, and another order would have others.", "The finest k-mesh has 1,000 points, with 154 empty bands and a smearing of 0.1 eV.", "The remaining notes are on the crystal's structure and ground state.", "Without a U, the gap in r²SCAN+rVV10 of a compound with moments on an open d shell can be several times too narrow.", "r²SCAN+rVV10 can choose the wrong magnetic order, or give one to a crystal that really has none."], "caution": "Some of these results are doubtful; see the notes after them.", "structure": {"cell": {"a": 10.33}, "sites": [["Rb", "8c", 0.25, 0.25, 0.25], ["Ru", "4a", 0, 0, 0], ["Br", "24e", 0.2412, 0, 0]], "relaxed_in": "r²SCAN+rVV10", "starting_structure": "a calculated one, made by putting other elements into a structure from the Materials Project or the Crystallography Open Database and relaxing it with the learned potential PET-OMat"}, "values": {"anisotropy_constant_MJ_per_m3": null}, "ground_state": {"method": "r²SCAN+rVV10", "program": "dft", "energy_above_hull_meV_per_atom": 0, "magnetic_order": "ferromagnetic", "kind_of_order_is_decided_in_this_method": false}, "notes_on_the_results": {"notes": ["None of the figures below is given as a value, since r²SCAN loses the gap that the crystal has in its ground state.", "Spin–orbit coupling is added to the collinear state by second variation. In r²SCAN the spin moments within atomic spheres are Ru 1.37, Br 0.05 μB. The net spin moment gives μ₀M = 0.08 T.", "The spins come out lying in the plane at right angles to [1 −1 −1]. Along [1 −1 −1] they cost 0.0236 meV per magnetic atom more, so K = −0.0137 MJ/m³, to within about 0.0173 from the k-points and their smearing. The order has less symmetry than the crystal, and these directions are for one of its domains.", "Orbital moments within atomic spheres, in second variation, with the spins along [1 −1 −1] and then along [110], and positive where parallel to the atom's spin: Ru 0.277 and 0.279; Br 0.010 and 0.010 μB.", "The remaining notes are on the crystal's structure and ground state.", "The magnetic order is undecided, since the lowest states are too close to rank with confidence.", "A distortion to a lower symmetry strains the crystal by up to 0.4%, which is averaged out in the structure that is given.", "The ground state leaves out spin–orbit coupling, which is strong on Ru, and can change or remove the moments, and with them the order and any gap."]}, "run_times": {"this_property": ["r²SCAN single point with force-theorem magnetic anisotropy, 2 runs (9 atoms, spin-polarised): 68 s (4×4×4 k-mesh) and 76 s (5×5×5 k-mesh) on 4 vCPUs (Intel Xeon).", "r²SCAN single point with force-theorem magnetic anisotropy (9 atoms, 5×5×5 k-mesh, 10×10×10 k-mesh for the non-self-consistent bands, spin-polarised): 86 s on 16 vCPUs (Intel Xeon).", "pymatgen, Ewald sums of magnetic dipoles: 1 s on 4 vCPUs (AMD EPYC).", "Together these used 33 vCPU-minutes."]}}